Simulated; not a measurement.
{"formula": "Zr5Fe2Au", "space_group": "I4/mcm", "property": "orbital make-up of the electronic states", "method": {"name": "r²SCAN, with Löwdin's projections of the states", "program": "our DFT code", "known_error": "In our tests on 61 crystals, our DFT code and VASP agreed within 0.05 eV on a centre and 1 point on a share nine times in ten, but another choice of orbitals often changes a share by 10 to 60% of itself, and typically moves a centre by 0.1 eV, or by 0.3 for an early metal's d and 0.7 for a metal's p."}, "notes": ["Our DFT code projects the states on free atoms' orbitals, made orthogonal by Löwdin's method, and our own script averages over energy, so counts and shares are approximate.", "A shell's centre is the mean energy of the middle 80% of its filled states, over all its element's atoms, and its marks are the means around their 10% and 90% points. Its count includes its share of the bonds, so a formally empty shell has one too.", "Energies are from the Fermi level, and states are counted down to −12 eV, or −17 for Zr 4d. A shell may have gaps between its marks, so its centre is a mean and needn't be a level. Weight in a distant band can pull a mark far out, and the centre too.", "Densities of states are of both spins, and are converged to about 5%, except beside narrow peaks and in dips. Those at the Fermi level are averaged over about 0.1 eV, so beside a steep edge they take in its tail.", "The rest of the states lies in shells that aren't named, such as most elements' outer s, or in no orbital, as between the atoms. Most metals' empty p shells aren't projected on, so their neighbours' counts and shares take in part of that weight.", "These states are calculated without spin–orbit coupling, which would split Au 5d.", "The remaining notes are on the crystal's structure and ground state.", "r²SCAN puts the magnetic metals Cr, Fe and Co too low in energy beside many of their compounds, so one that has been made can seem unstable, most of all where that element is among its competing phases.", "r²SCAN can give a metal moments that are too large, or that the real one lacks, and can choose the wrong order."], "caution": "The crystal's structure or ground state is in some doubt; see the notes after the results.", "values": {"filled_shells": {"Zr 4d": {"electrons_per_atom": 3.2, "centre_eV": -1.76, "lower_mark_eV": -4.3, "upper_mark_eV": -0.3}, "Fe 3d": {"electrons_per_atom": 6.8, "centre_eV": -2.24, "lower_mark_eV": -3.3, "upper_mark_eV": -0.7}, "Au 5d": {"electrons_per_atom": 9.5, "centre_eV": -5.41, "lower_mark_eV": -5.6, "upper_mark_eV": -4.6}}, "states_at_the_fermi_level_per_eV_per_atom": 0.82, "mean_states_per_eV_per_atom_in_ranges_from_the_fermi_level": {"−1.5 to 0 eV": 1.09, "−0.3 to 0 eV": 0.94, "0 to 0.3 eV": 0.76, "0 to 1.5 eV": 1.15}, "shares_at_the_fermi_level_percent": {"Zr 4d": 63, "Fe 3d": 21, "Au 5d": 1, "the rest": 14}, "states_at_the_fermi_level_per_eV_per_atom_of_its_element": {"Zr 4d": 0.83, "Fe 3d": 0.7, "Au 5d": 0.087}}, "structure": {"cell": {"a": 7.321, "c": 11.538}, "sites": [["Zr", "4c", 0, 0, 0], ["Zr", "16l", 0.1555, 0.6555, 0.1422], ["Fe", "8h", 0.3669, 0.8669, 0], ["Au", "4a", 0, 0, 0.25]], "relaxed_in": "r²SCAN", "starting_structure": "a calculated one from the Alexandria database"}, "ground_state": {"method": "r²SCAN", "program": "our DFT code", "energy_above_hull_meV_per_atom": 104, "magnetic_order": "antiferromagnetic"}, "notes_on_the_results": {"notes": ["Within 1.5 eV of the Fermi level the density of states, per eV and atom and averaged over about 0.1 eV, is highest (1.40) at +0.65 eV. Within 1.5 eV of the Fermi level it is lowest (0.71) at +0.15 eV.", "The remaining notes are on the crystal's structure and ground state.", "In its magnetic order, a distortion strains the crystal by up to 0.4% and shifts atoms by up to 0.02 Å, which is averaged out in the structure that is given."]}, "run_times": {"this_property": ["Our DFT code, r²SCAN single point with density of states (32 atoms, 100 k-points, 567-point k-mesh for the density of states, spin-polarised): 14 min on 16 vCPUs (Intel Xeon)."]}}